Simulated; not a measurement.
{"formula": "Sr5CaAu6", "space_group": "Immm", "property": "orbital make-up of the electronic states", "method": {"name": "r²SCAN, with Löwdin's projections of the states", "program": "our DFT code", "known_error": "In our tests on 61 crystals, our DFT code and VASP agreed within 0.05 eV on a centre and 1 point on a share nine times in ten, but another choice of orbitals often changes a share by 10 to 60% of itself, and typically moves a centre by 0.1 eV, or by 0.3 for an early metal's d and 0.7 for a metal's p."}, "notes": ["Our DFT code projects the states on free atoms' orbitals, made orthogonal by Löwdin's method, and our own script averages over energy, so counts and shares are approximate.", "A shell's centre is the mean energy of the middle 80% of its filled states, over all its element's atoms, and its marks are the means around their 10% and 90% points. Its count includes its share of the bonds, so a formally empty shell has one too.", "Energies are from the Fermi level, and states are counted down to −12 eV. A shell may have gaps between its marks, so its centre is a mean and needn't be a level. Weight in a distant band can pull a mark far out, and the centre too.", "Densities of states are of both spins, and are converged to about 5%, except beside narrow peaks and in dips. Those at the Fermi level are averaged over about 0.1 eV, so beside a steep edge they take in its tail.", "The rest of the states lies in shells that aren't named, such as most elements' outer s, or in no orbital, as between the atoms. Most metals' empty p shells aren't projected on, so their neighbours' counts and shares take in part of that weight.", "The empty d shells of Sr and Ca are projected on for the shares, and not for the counts.", "The d shells of Sr and Ca are wide enough to take in part of the neighbours' states, so their weight at the Fermi level can be too high.", "These states are calculated without spin–orbit coupling, which would split Au 5d."], "structure": {"cell": {"a": 5.353, "b": 7.517, "c": 16.034}, "sites": [["Sr", "2a", 0, 0, 0], ["Sr", "4i", 0, 0, 0.332], ["Sr", "4j", 0.5, 0, 0.1647], ["Ca", "2d", 0.5, 0, 0.5], ["Au", "4h", 0, 0.2348, 0.5], ["Au", "8l", 0, 0.258, 0.1623]], "relaxed_in": "r²SCAN", "starting_structure": "a calculated one from the Alexandria database"}, "values": {"filled_shells": {"Au 5d": {"electrons_per_atom": 9.9, "centre_eV": -4.64, "lower_mark_eV": -5.1, "upper_mark_eV": -4.1}}, "states_at_the_fermi_level_per_eV_per_atom": 0.68, "mean_states_per_eV_per_atom_in_ranges_from_the_fermi_level": {"−1.5 to 0 eV": 0.31, "−0.3 to 0 eV": 0.66, "0 to 0.3 eV": 0.7, "0 to 1.5 eV": 0.59}, "shares_at_the_fermi_level_percent": {"Sr 4d": 54, "Ca 3d": 7, "Au 5d": 4, "the rest": 35}, "states_at_the_fermi_level_per_eV_per_atom_of_its_element": {"Sr 4d": 0.88, "Ca 3d": 0.6, "Au 5d": 0.05}}, "ground_state": {"method": "r²SCAN", "program": "our DFT code", "energy_above_hull_meV_per_atom": 63, "magnetic_order": "none"}, "notes_on_the_results": {"notes": ["Within 1.5 eV of the Fermi level the density of states, per eV and atom and averaged over about 0.1 eV, is highest (0.73) at +0.30 eV. Within 1.5 eV of the Fermi level it is lowest (0.094) at the lower end of that range."]}, "run_times": {"this_property": ["Our DFT code, r²SCAN single point with density of states, 2 runs (12 atoms, 7×7×7 k-mesh, 13×13×13 k-mesh for the density of states): 59 s to 2.1 min each on 16 vCPUs.", "Of these, the runs added for the analysis of the shells (methods run: r²SCAN) used 16 vCPU-minutes.", "Of these, the runs added for the analysis of the Fermi level (methods run: r²SCAN) used 34 vCPU-minutes.", "A calculation may also rest on runs that weren't added for it."]}}